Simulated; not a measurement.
{"formula": "C12H24Ba2Cl2N4NiO18", "space_group": "P-1", "property": "electric field gradients and quadrupole couplings", "method": {"name": "r²SCAN+U+rVV10 (U = 2.4 eV on Ni)", "program": "our DFT code", "known_error": "In our tests on 74 crystals, none a known magnet or with a U, 83 quadrupole couplings lay typically 10% from the measured ones, but small ones can be far off, and in four salts with nearly degenerate d orbitals Fe's Mössbauer splittings were mostly 1.6 to 3 times too large."}, "notes": ["The gradients are for atoms at rest. Vzz is the tensor's principal value of largest size. A coupling is the size of eQVzz/h, for the isotope's tabulated quadrupole moment Q (Stone, IAEA, INDC(NDS)-0833, 2021). A site's number counts its element's sites in the structure's order.", "The gradient at Ni is less sure than the known error says. In our repeats of gradients over 0.3 × 10²¹ V/m² that passed our other checks, our DFT code's and VASP's sizes differed by over a quarter at 17 of 48 sites of Ni and 12 of 44 of Ir, against 4% of all others.", "The gradients are those of the magnetic state, whose order, uneven filling of the orbitals or slight distortion can give a site a gradient or an asymmetry that the structure's symmetry forbids. Where it makes a site's atoms differ, the largest is given. An NQR line leaves out the hyperfine field of that order, which would split it.", "Our tests had no ²H, and no ¹⁴N in a molecule. Where water or a CH₃, NH₃ or NH₄ group turns, a measured coupling is an average, and can be far smaller.", "The remaining notes are on the crystal's structure and ground state.", "In our tests on oxides of divalent Mn or Ni, the gap in r²SCAN with a U was mostly too narrow, by up to 1.8 eV.", "r²SCAN+U+rVV10 can choose the wrong magnetic order, or give one to a crystal that really has none."], "caution": "Some of these results are doubtful; see the notes after them.", "structure": {"cell": {"a": 6.456, "b": 7.447, "c": 14.065, "alpha": 97.26, "beta": 96.48, "gamma": 93.82}, "sites": [["Ba", "2i", 0.2679, 0.1574, 0.5947], ["Ni", "1a", 0, 0, 0], ["C", "2i", -0.0029, 0.0194, 0.2022], ["C", "2i", 0.2097, 0.1026, 0.1893], ["C", "2i", 0.3354, 0.1725, 0.3714], ["C", "2i", 0.3565, 0.1817, 0.2661], ["C", "2i", 0.4275, 0.1902, 0.0819], ["C", "2i", 0.4329, 0.7229, 0.8413], ["O", "2i", 0.0461, 0.9833, 0.7145], ["O", "2i", 0.1104, 0.7415, 0.9961], ["O", "2i", 0.1215, 0.8035, 0.5129], ["O", "2i", 0.1241, 0.0377, 0.8754], ["O", "2i", 0.1484, 0.5203, 0.6331], ["O", "2i", 0.2857, 0.3119, 0.4209], ["O", "2i", 0.3538, 0.6404, 0.3827], ["O", "2i", 0.3817, 0.0296, 0.4033], ["O", "2i", 0.4356, 0.2225, 0.7885], ["N", "2i", 0.2492, 0.1065, 0.0983], ["N", "2i", 0.4682, 0.7284, 0.7503], ["H", "2i", 0.0359, 0.6526, 0.9439], ["H", "2i", 0.0959, 0.7075, 0.5525], ["H", "2i", 0.0441, 0.521, 0.6777], ["H", "2i", 0.0947, 0.6886, 0.0558], ["H", "2i", 0.212, 0.7523, 0.466], ["H", "2i", 0.2696, 0.5964, 0.6705], ["H", "2i", 0.2849, 0.6438, 0.3178], ["H", "2i", 0.2912, 0.6464, 0.8527], ["H", "2i", 0.3301, 0.5116, 0.3938], ["H", "2i", 0.3434, 0.1756, 0.8316], ["H", "2i", 0.4573, 0.1899, 0.0076], ["H", "2i", 0.4472, 0.7034, 0.1741], ["Cl", "2i", 0.0981, 0.5468, 0.175]], "relaxed_in": "r²SCAN+U+rVV10 (U = 2.4 eV on Ni)", "starting_structure": "a measured one from the Crystallography Open Database"}, "values": {"sites": {"Ba": {"Vzz_1e21_V_per_m2": 4.43, "asymmetry": 0.2, "isotope": "137Ba", "quadrupole_coupling_size_MHz": 25.3, "highest_NQR_line_MHz": 12.7}, "Ni": {"Vzz_1e21_V_per_m2": -3.92, "asymmetry": 0.98, "isotope": "61Ni", "quadrupole_coupling_size_MHz": 15.4, "highest_NQR_line_MHz": 8.82}, "C1": {"Vzz_1e21_V_per_m2": 3.31, "asymmetry": 0.29}, "C2": {"Vzz_1e21_V_per_m2": 2.27, "asymmetry": 0.85}, "C3": {"Vzz_1e21_V_per_m2": 3.59, "asymmetry": 0.07}, "C4": {"Vzz_1e21_V_per_m2": 3.3, "asymmetry": 0.55}, "C5": {"Vzz_1e21_V_per_m2": 2.78, "asymmetry": 0.87}, "C6": {"Vzz_1e21_V_per_m2": 3.54, "asymmetry": 0.63}, "O1": {"Vzz_1e21_V_per_m2": -13.9, "asymmetry": 0.3, "isotope": "17O", "quadrupole_coupling_size_MHz": 8.6, "highest_NQR_line_MHz": 2.54}, "O2": {"Vzz_1e21_V_per_m2": -13.1, "asymmetry": 0.74, "isotope": "17O", "quadrupole_coupling_size_MHz": 8.1, "highest_NQR_line_MHz": 2.24}, "O3": {"Vzz_1e21_V_per_m2": -12.7, "asymmetry": 0.84, "isotope": "17O", "quadrupole_coupling_size_MHz": 7.86, "highest_NQR_line_MHz": 2.13}, "O4": {"Vzz_1e21_V_per_m2": 10.1, "asymmetry": 0.88, "isotope": "17O", "quadrupole_coupling_size_MHz": 6.24, "highest_NQR_line_MHz": 1.68}, "O5": {"Vzz_1e21_V_per_m2": -12.9, "asymmetry": 0.91, "isotope": "17O", "quadrupole_coupling_size_MHz": 8.01, "highest_NQR_line_MHz": 2.15}, "O6": {"Vzz_1e21_V_per_m2": -11.4, "asymmetry": 0.65, "isotope": "17O", "quadrupole_coupling_size_MHz": 7.04, "highest_NQR_line_MHz": 1.97}, "O7": {"Vzz_1e21_V_per_m2": -12.0, "asymmetry": 0.94, "isotope": "17O", "quadrupole_coupling_size_MHz": 7.44, "highest_NQR_line_MHz": 1.99}, "O8": {"Vzz_1e21_V_per_m2": -12.0, "asymmetry": 0.51, "isotope": "17O", "quadrupole_coupling_size_MHz": 7.42, "highest_NQR_line_MHz": 2.13}, "O9": {"Vzz_1e21_V_per_m2": -14.8, "asymmetry": 0.83, "isotope": "17O", "quadrupole_coupling_size_MHz": 9.14, "highest_NQR_line_MHz": 2.48}, "N1": {"Vzz_1e21_V_per_m2": -7.85, "asymmetry": 0.42, "isotope": "14N", "quadrupole_coupling_size_MHz": 3.88, "highest_NQR_line_MHz": 3.32}, "N2": {"Vzz_1e21_V_per_m2": -9.48, "asymmetry": 0.35, "isotope": "14N", "quadrupole_coupling_size_MHz": 4.68, "highest_NQR_line_MHz": 3.93}, "H1": {"Vzz_1e21_V_per_m2": 3.46, "asymmetry": 0.12, "isotope": "2H", "quadrupole_coupling_size_MHz": 0.239, "highest_NQR_line_MHz": 0.187}, "H2": {"Vzz_1e21_V_per_m2": 3.61, "asymmetry": 0.1, "isotope": "2H", "quadrupole_coupling_size_MHz": 0.249, "highest_NQR_line_MHz": 0.193}, "H3": {"Vzz_1e21_V_per_m2": 4.07, "asymmetry": 0.11, "isotope": "2H", "quadrupole_coupling_size_MHz": 0.281, "highest_NQR_line_MHz": 0.218}, "H4": {"Vzz_1e21_V_per_m2": 3.37, "asymmetry": 0.13, "isotope": "2H", "quadrupole_coupling_size_MHz": 0.233, "highest_NQR_line_MHz": 0.182}, "H5": {"Vzz_1e21_V_per_m2": 3.16, "asymmetry": 0.12, "isotope": "2H", "quadrupole_coupling_size_MHz": 0.218, "highest_NQR_line_MHz": 0.17}, "H6": {"Vzz_1e21_V_per_m2": 2.97, "asymmetry": 0.15, "isotope": "2H", "quadrupole_coupling_size_MHz": 0.206, "highest_NQR_line_MHz": 0.162}, "H7": {"Vzz_1e21_V_per_m2": 3.86, "asymmetry": 0.09, "isotope": "2H", "quadrupole_coupling_size_MHz": 0.267, "highest_NQR_line_MHz": 0.206}, "H8": {"Vzz_1e21_V_per_m2": 2.74, "asymmetry": 0.06, "isotope": "2H", "quadrupole_coupling_size_MHz": 0.189, "highest_NQR_line_MHz": 0.145}, "H9": {"Vzz_1e21_V_per_m2": 2.8, "asymmetry": 0.14, "isotope": "2H", "quadrupole_coupling_size_MHz": 0.193, "highest_NQR_line_MHz": 0.152}, "H10": {"Vzz_1e21_V_per_m2": 3.68, "asymmetry": 0.14, "isotope": "2H", "quadrupole_coupling_size_MHz": 0.254, "highest_NQR_line_MHz": 0.2}, "H11": {"Vzz_1e21_V_per_m2": 2.84, "asymmetry": 0.06, "isotope": "2H", "quadrupole_coupling_size_MHz": 0.196, "highest_NQR_line_MHz": 0.15}, "H12": {"Vzz_1e21_V_per_m2": 4.17, "asymmetry": 0.11, "isotope": "2H", "quadrupole_coupling_size_MHz": 0.288, "highest_NQR_line_MHz": 0.224}, "Cl": {"Vzz_1e21_V_per_m2": -4.02, "asymmetry": 0.48, "Vzz_axis": "at 75° to the line to its nearest atom, an H", "isotope": "35Cl", "quadrupole_coupling_size_MHz": 7.94, "highest_NQR_line_MHz": 4.12}}}, "ground_state": {"method": "r²SCAN+U+rVV10", "program": "our DFT code", "energy_above_hull_meV_per_atom": 126, "magnetic_order": "ferromagnetic", "kind_of_order_is_decided_in_this_method": false}, "notes_on_the_results": {"notes": ["By Löwdin's projections, Cl's p orbital along the axis of Vzz holds 1.95 electrons, and the two across it 1.86 each on average. These counts move charge from anions to cations, so they compare only between sites with like neighbours, and to about 0.03 electron. In our tests an imbalance of under 0.2 electron followed the gradient poorly.", "Where the asymmetry is near 1, Vzz's sign and axis say little.", "The remaining notes are on the crystal's structure and ground state.", "Its volume ends 5% smaller than in the measured structure from which it began. The calculation leaves out thermal and zero-point expansion.", "The magnetic order is undecided, since the lowest states are too close to rank with confidence."]}, "run_times": {"this_property": ["Our DFT code, r²SCAN+U+rVV10 single point with electric field gradients (63 atoms, 96 k-points, spin-polarised): 1.7 min on 16 vCPUs (AMD EPYC).", "Our DFT code, r²SCAN+U+rVV10 single point (63 atoms, 96 k-points, spin-polarised): 2.5 min on 16 vCPUs (AMD EPYC).", "Together these used 67 vCPU-minutes."]}}